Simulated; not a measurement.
{"formula": "Ta2Mn", "space_group": "I4/mmm", "property": "relaxed structure and formation energy", "method": {"name": "r²SCAN", "program": "our DFT code", "known_error": "On alloys and other crystals with few anions or none in our tests, it missed measured formation enthalpies by 0.05 eV per atom and volumes by 1.5% on average. Its competing phases and elements may have used any of our builds. Put on one zero, their energies agreed within 0.13 meV per atom in nine of ten, but about one magnetic run in fifty ended in another state."}, "notes": ["A learned potential took the relaxation's first steps, and DFT finished it. No distortion of lower symmetry was looked for, except any that an order of spins or orbitals brings, so the crystal may be unstable against one.", "The values with spin–orbit coupling rest on a further run, with no atom moved. All the others leave it out. In our tests on six compounds, our DFT code and VASP differed by 0.01 eV per atom on average in the coupling's effect on the formation energy.", "The hull is built from a list of measured and predicted phases of these elements, in the same method. Most of those were relaxed by a learned potential and then loosely by DFT, which in a few left the potential's cell as it was.", "In our tests the cohesive energies of 22 transition metals missed by 0.4 eV per atom on average, and a compound carries its elements' errors in proportion.", "The states at the Fermi level are averaged over about 0.1 eV.", "The formation energy is relative to bcc Ta and antiferromagnetic δ-Mn (lower in r²SCAN than its usual form)."], "values": {"formation_energy_eV_per_atom": -0.073, "energy_above_hull_meV_per_atom": 18, "cohesive_energy_eV_per_atom": 6.45, "band_gap_eV": 0.0, "states_at_fermi_level_per_eV_per_atom": 0.35, "unenhanced_sommerfeld_coefficient_mJ_per_K2_per_mol_of_atoms": 0.83, "density_g_per_cm3": 14.89, "volume_Å3_per_atom": 15.49, "magnetic_order": "none", "formation_energy_with_spin_orbit_eV_per_atom": -0.086, "band_gap_with_spin_orbit_eV": 0.0, "states_at_fermi_level_with_spin_orbit_per_eV_per_atom": 0.34, "dimensions_of_bonding": 3, "is_polar": false, "nearest_neighbours_Å": {"Ta–Mn": 2.65}, "neighbours": {"Ta": "5 Mn (4 at 2.65 and 1 at 3.36 Å) and 9 Ta (4 at 2.87, 1 at 3.01 and 4 at 3.09 Å)", "Mn": "10 Ta (8 at 2.65 and 2 at 3.36 Å) and 4 Mn at 3.09 Å"}, "lowest_mixture_of_other_formulas": [{"formula": "TaMn", "space_group": "Pm-3m", "share_of_atoms": 0.667, "formation_energy_eV_per_atom": -0.131, "structure_is_by_analogy": true}, {"formula": "Ta", "space_group": "P-42_1m", "share_of_atoms": 0.333, "formation_energy_eV_per_atom": -0.01, "lies_below_the_elements_reference": true, "structure_is_from": "the Materials Project"}], "energy_above_that_mixture_meV_per_atom": 18}, "structure": {"cell": {"a": 3.091, "c": 9.731}, "sites": [["Ta", "4e", 0, 0, 0.3452], ["Mn", "2a", 0, 0, 0]], "relaxed_in": "r²SCAN", "before_relaxation": {"source": "a calculated one from the Alexandria database", "space_group": "I4/mmm", "cell": {"a": 3.108, "c": 9.773}, "sites": [["Ta", "4e", 0, 0, 0.3447], ["Mn", "2a", 0, 0, 0]]}}, "notes_on_the_results": {"notes": ["Learned potentials relaxed some other structures of this formula and put them higher, and DFT didn't calculate them. The nearest is in space group I4/mcm, and is estimated to lie about 135 meV per atom higher.", "The relaxed crystal is itself among the listed phases, one from Alexandria.", "No lower state came from starting with parallel or opposed spins."]}, "run_times": {"relaxation_and_ground_state": ["The learned potential PET-OMat, first guess at the structure, which DFT may not use (3 atoms): 7 s on 4 vCPUs (Intel Xeon).", "Our DFT code, r²SCAN single point, 13 runs: from 4 s (3 atoms, 800 k-points, spin-polarised, light settings) to 31 s (6 atoms, 288 k-points, spin-polarised, light settings) on 4 vCPUs, summing to 2.3 min.", "Our DFT code, r²SCAN single point, 2 runs (12 atoms, 256 k-points, spin-polarised, light settings): 8 to 15 s each on 16 vCPUs (AMD EPYC).", "Our DFT code, r²SCAN relaxation, 5 runs: from 5 s (3 atoms, 800 k-points, 3 steps) to 26 s (6 atoms, 384 k-points, spin-polarised, 8 steps) on 4 vCPUs, summing to 65 s.", "Our DFT code, r²SCAN relaxation (3 atoms, 4,608 k-points, 6 steps): 8 s on 16 vCPUs (Intel Xeon 6975P-C).", "Our DFT code, r²SCAN single point (3 atoms, 576 k-points, spin-polarised, light settings): 34 s on 4 vCPUs (AMD EPYC 7R43).", "Our DFT code, r²SCAN single point with band energies (3 atoms, 972 k-points, bands at 387 k-points): 11 s on 4 vCPUs (Intel Xeon Platinum 8488C).", "Our DFT code, r²SCAN single point with density of states (3 atoms, 3,087 k-points): 11 s on 4 vCPUs (Intel Xeon 6975P-C).", "Our DFT code, r²SCAN+SOC single point with density of states (3 atoms, 3,087 k-points): 16 s on 4 vCPUs (AMD EPYC 9R45).", "Together these used 27 vCPU-minutes."]}}